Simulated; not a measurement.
{"formula": "Mg8Au2Ga", "space_group": "C2/m", "property": "Mössbauer parameters", "of": {"nucleus": "197Au"}, "method": {"name": "r²SCAN", "program": "dft", "known_error": "Those of linear gold(I) were 11 to 38% too small, and those of square-planar gold(III) up to 1.9 mm/s off, most of all where the measured one is near zero."}, "notes": ["Spin–orbit coupling is left out, which can move the gradients at and beside Au. In our tests it moved some heavy elements' by next to nothing, and Bi's in Bi₂Se₃ by over half.", "The line was fitted to shifts from −1.47 to +2.45 mm/s, so one outside that range may be further off."], "structure": {"cell": {"a": 15.653, "b": 4.57, "c": 6.683, "beta": 113.84}, "sites": [["Mg", "4i", 0.1029, 0, 0.4481], ["Mg", "4i", 0.1707, 0, 0.9383], ["Mg", "4i", 0.3088, 0, 0.722], ["Mg", "4i", 0.4772, 0, 0.2326], ["Au", "4i", 0.3232, 0, 0.3259], ["Ga", "2a", 0, 0, 0]], "relaxed_in": "r²SCAN", "starting_structure": "a calculated one from the Alexandria database"}, "values": {"sites": {"Au": {"isomer_shift_mm_per_s": null, "quadrupole_splitting_mm_per_s": 0.66, "Vzz_1e21_V_per_m2": 5.87, "asymmetry": 0.61, "Vzz_axis": "towards a neighbouring Mg"}}}, "ground_state": {"method": "r²SCAN", "program": "dft", "energy_above_hull_meV_per_atom": 30, "magnetic_order": "none"}, "notes_on_the_results": {"notes": ["The parameters are for atoms at rest. Velocities are for the γ ray of 77.3 keV. The splitting has the sign of eQVzz, for the ground level's tabulated quadrupole moment Q of +547 mb (Stone, IAEA, INDC(NDS)-0833, 2021).", "At Au the isomer shift comes out as +5.37 mm/s.", "At Au, a coarser mesh of k-points changes the quadrupole splitting by 0.07 mm/s.", "By Löwdin's projections in the DFT code, Au's d orbitals hold 9.81 electrons, and dxy + dx²−y² − (dxz + dyz)/2 − dz² is −0.01, with z along the axis of Vzz. These counts move charge from anions to cations, so they compare only between sites with like neighbours, and to about 0.03 electron. A positive imbalance makes Vzz more positive, but uneven p orbitals, which aren't counted, often outweigh it.", "The isomer shift is against a source in Pt, from the density at the nucleus by a straight line that is fitted to the measured shifts of 12 sites. It misses those by nearly a fifth of their range, so the shift isn't given as a value."]}, "run_times": {"this_property": ["r²SCAN single point with electric field gradients (11 atoms, 960 k-points): 7.5 min on 4 vCPUs (Intel Xeon).", "r²SCAN single point with electric field gradients on a coarser k-mesh as a check (11 atoms, 432 k-points): 1.9 min on 4 vCPUs (Intel Xeon).", "r²SCAN single point (11 atoms, 432 k-points): 16 s on 16 vCPUs (AMD EPYC).", "Together these used 42 vCPU-minutes."]}}